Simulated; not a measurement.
{"formula": "Ba5As4", "space_group": "Cmce", "property": "surface energy and band edges", "of": {"face": "(1 1 0)", "terminations": ["As, with Ba at 0.63 Å and Ba at 0.80 Å beneath it as cut", "Ba, with As at 0.11 Å beneath it as cut"]}, "method": {"name": "r²SCAN+rVV10 on a slab", "program": "dft"}, "notes": ["The cut breaks 16.0 Ba–As (3.28 to 3.72 Å) bonds per nm², for the two new faces together.", "The slab's two sides differ, so its energy and stress are their means, and any pair of numbers is in the order of the terminations.", "The slab is bare and stoichiometric. A learned potential (PET-OMat) chose its cut."], "caution": "Some of these results are doubtful; see the notes after them.", "values": {"mean_surface_energy_J_per_m2": null, "ionisation_energy_eV": null, "electron_affinity_eV": null}, "structure": {"cell": {"a": 16.849, "b": 8.544, "c": 8.618}, "sites": [["Ba", "4a", 0, 0, 0], ["Ba", "16g", 0.1469, 0.1689, 0.3357], ["As", "8d", 0.198, 0, 0], ["As", "8f", 0, 0.1051, 0.6042]], "relaxed_in": "r²SCAN+rVV10", "starting_structure": "a calculated one from the Open Quantum Materials Database", "slab": {"atoms": 54, "thickness_A": 22.9, "surface_cell": {"a": 8.62, "b": 9.45, "gamma": 90.0}}}, "ground_state": {"method": "r²SCAN+rVV10", "program": "dft", "energy_above_hull_meV_per_atom": 0, "magnetic_order": "none"}, "notes_on_the_results": {"notes": ["As cut, the slab has an electric field inside, from a polar cut or from charge that passes between its sides, and it wasn't relaxed. Another termination of this face needn't have one. Such a field tilts a slab's levels, and makes its energy depend on its thickness. So its figures are unreliable, and none is given as a value.", "The remaining notes are on the crystal's structure and ground state.", "At its size, the gap in r²SCAN+rVV10 is typically 20 to 40% too narrow, by our tests, and can be under half the real one."], "on_the_method": {"known_error": "None applies, since it gives no value."}}, "run_times": {"this_property": ["The learned potential PET-OMat, first guess at the structure, which DFT may not use (18 atoms): 10 s on 4 vCPUs (AMD EPYC).", "The learned potential PET-OMat, screening and relaxations of candidate slabs, 3 runs (at most 128 atoms): from 35 s (1 face) to 7.5 min (13 faces) on 16 vCPUs, summing to 9.5 min.", "r²SCAN+rVV10 relaxation in a fixed cell, 6 runs (cell with vacuum): from 29 s (36 atoms, 9 k-points, 5 steps) to 4.8 min (108 atoms, 6 k-points, 7 steps) on 16 vCPUs (AMD EPYC), summing to 11 min.", "r²SCAN+rVV10 single point, 13 runs: from 9 s (18 atoms, 4×4×4 k-mesh) to 3.5 min (54 atoms, 42 k-points, cell with vacuum) on 16 vCPUs (AMD EPYC), summing to 12 min.", "r²SCAN+rVV10 single point, 2 runs (36 atoms, 4 k-points, cell with vacuum): 33 to 40 s each on 4 vCPUs (AMD EPYC).", "r²SCAN+rVV10 single point with band energies, 3 runs (cell with vacuum): from 85 s (54 atoms, 16 k-points, bands at 16 k-points) to 5.7 min (108 atoms, 6 k-points, bands at 14 k-points) on 16 vCPUs (AMD EPYC), summing to 9.3 min.", "r²SCAN+rVV10 single point with band energies (18 atoms, 36 k-points, bands at 1 k-point): 25 s on 4 vCPUs (AMD EPYC).", "HSE06 single point with band energies (18 atoms, 36 k-points, bands at 5 k-points): 40 s on 32 vCPUs (AMD EPYC).", "HSE06 single point, 2 runs (36 atoms, 4 k-points, cell with vacuum): 64 to 74 s each on 16 vCPUs (AMD EPYC).", "Together these used 12 vCPU-hours.", "These runs were for 4 cuts of its faces together."]}}